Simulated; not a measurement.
{"formula": "La2EuPt3Pb3", "space_group": "Amm2", "property": "orbital make-up of the electronic states", "method": {"name": "r²SCAN, with Löwdin's projections of the states", "program": "our DFT code", "known_error": "In our tests on 61 crystals, our DFT code and VASP agreed within 0.05 eV on a centre and 1 point on a share nine times in ten, but another choice of orbitals often changes a share by 10 to 60% of itself, and typically moves a centre by 0.1 eV, or by 0.3 for an early metal's d and 0.7 for a metal's p."}, "notes": ["Our DFT code projects the states on free atoms' orbitals, made orthogonal by Löwdin's method, and our own script averages over energy, so counts and shares are approximate.", "A shell's centre is the mean energy of the middle 80% of its filled states, over all its element's atoms, and its marks are the means around their 10% and 90% points. Its count includes its share of the bonds, so a formally empty shell has one too.", "Energies are from the Fermi level, and states are counted down to −12 eV, or −17 for La 5d, Eu 5d, Pb 6s and Pb 6p. A shell may have gaps between its marks, so its centre is a mean and needn't be a level. Weight in a distant band can pull a mark far out, and the centre too.", "Densities of states are of both spins, and are converged to about 5%, except beside narrow peaks and in dips. Those at the Fermi level are averaged over about 0.1 eV, so beside a steep edge they take in its tail.", "The rest of the states lies in shells that aren't named, such as most elements' outer s, or in no orbital, as between the atoms. Most metals' empty p shells aren't projected on, so their neighbours' counts and shares take in part of that weight.", "The d shells of La and Eu are wide enough to take in part of the neighbours' states, so their weight in the filled states and at the Fermi level can be too high.", "The f shell of La is empty in the free atom, so its count is mixed in from other states, and its weight in the filled states and at the Fermi level depends much on the projection.", "These states are calculated without spin–orbit coupling, which would split Eu 4f, Pb 6p and Pt 5d.", "The remaining notes are on the crystal's structure and ground state.", "r²SCAN puts Eu's filled 4f levels too high, which narrows the gap of a compound of divalent Eu or closes it, and its volume can be 5% too small.", "r²SCAN can choose the wrong magnetic order in a metal."], "values": {"filled_shells": {"La 5d": {"electrons_per_atom": 2.1, "centre_eV": -2.61, "lower_mark_eV": -6.4, "upper_mark_eV": -0.4}, "La 4f": {"electrons_per_atom": 0.2, "centre_eV": -1.98, "lower_mark_eV": -3.8, "upper_mark_eV": -0.3}, "Eu 5d": {"electrons_per_atom": 1.7, "centre_eV": -3.0, "lower_mark_eV": -8.3, "upper_mark_eV": -0.4}, "Eu 4f": {"electrons_per_atom": 6.8, "centre_eV": -0.25, "lower_mark_eV": -0.4, "upper_mark_eV": -0.1}, "Pt 5d": {"electrons_per_atom": 9.0, "centre_eV": -3.25, "lower_mark_eV": -4.1, "upper_mark_eV": -2.2}, "Pb 6s": {"electrons_per_atom": 1.5, "centre_eV": -8.91, "lower_mark_eV": -10.3, "upper_mark_eV": -4.4}, "Pb 6p": {"electrons_per_atom": 2.6, "centre_eV": -2.67, "lower_mark_eV": -5.2, "upper_mark_eV": -0.4}}, "states_at_the_fermi_level_per_eV_per_atom": 0.5, "mean_states_per_eV_per_atom_in_ranges_from_the_fermi_level": {"−1.5 to 0 eV": 1.03, "−0.3 to 0 eV": 2.46, "0 to 0.3 eV": 0.35, "0 to 1.5 eV": 0.5}, "shares_at_the_fermi_level_percent": {"Eu 4f": 38, "Pb 6p": 21, "La 5d": 16, "Pt 5d": 9, "Eu 5d": 6, "La 4f": 2, "Pb 6s": 1, "the rest": 7}, "states_at_the_fermi_level_per_eV_per_atom_of_its_element": {"La 5d": 0.35, "La 4f": 0.05, "Eu 5d": 0.25, "Eu 4f": 1.68, "Pt 5d": 0.14, "Pb 6s": 0.02, "Pb 6p": 0.31}}, "structure": {"cell": {"a": 4.194, "b": 13.59, "c": 7.812}, "sites": [["La", "4d", 0, 0.2065, 0], ["Eu", "2a", 0, 0, 0.384], ["Pt", "2a", 0, 0, 0.8008], ["Pt", "4e", 0.5, 0.1717, 0.2888], ["Pb", "2b", 0.5, 0, 0.0538], ["Pb", "4e", 0.5, 0.124, 0.6634]], "relaxed_in": "r²SCAN", "starting_structure": "a calculated one from the Open Quantum Materials Database"}, "ground_state": {"method": "r²SCAN", "program": "our DFT code", "energy_above_hull_meV_per_atom": 0, "magnetic_order": "antiferromagnetic"}, "notes_on_the_results": {"notes": ["Within 1.5 eV of the Fermi level the density of states, per eV and atom and averaged over about 0.1 eV, is highest (3.32) at −0.25 eV. It stays above half of that from −0.38 to −0.12 eV. Within 1.5 eV of the Fermi level it is lowest (0.33) at +0.15 eV."]}, "run_times": {"this_property": ["Our DFT code, r²SCAN single point with density of states (18 atoms, 6×6×6 k-mesh, 10×10×10 k-mesh for the density of states, spin-polarised): 9.1 min on 16 vCPUs (Intel Xeon)."]}}